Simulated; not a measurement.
{"formula": "CaCoN", "space_group": "P4_2/mmc", "property": "magnetocrystalline anisotropy and orbital moments", "method": {"name": "r²SCAN with spin–orbit coupling, by second variation with a local stand-in for r²SCAN's exchange–correlation kernel in the spins' response", "program": "dft", "known_error": "Our tests hardly cover such a crystal, and so don't give its error."}, "notes": ["Orbital moments are means over a site's atoms, within atomic spheres, in second variation, and positive where parallel to the atom's spin.", "The finest k-mesh has 864 points, with 105 empty bands and a smearing of 0.05 eV.", "The anisotropy is for 0 K, and includes the dipolar energy. We haven't tested the orbital moments against measurements.", "The remaining notes are on the crystal's structure and ground state.", "r²SCAN can choose the wrong magnetic order, or give one to a crystal that really has none."], "caution": "Some of these results are doubtful; see the notes after them.", "structure": {"cell": {"a": 3.553, "c": 7.074}, "sites": [["Ca", "2e", 0, 0, 0.25], ["Co", "2b", 0.5, 0.5, 0], ["N", "2c", 0, 0.5, 0]], "relaxed_in": "r²SCAN", "starting_structure": "a calculated one, made by putting other elements into a structure from the Materials Project or the Crystallography Open Database and relaxing it with the learned potential PET-OMat"}, "values": {"anisotropy_constant_MJ_per_m3": 0.87, "anisotropy_energy_meV_per_magnetic_atom": 0.24, "easy_axis": "c", "direction_is_clear_of_the_known_error": null, "orbital_moments_μB": {"spins along c": {"Co": 0.066}, "spins along a": {"Co": 0.043}}}, "ground_state": {"method": "r²SCAN", "program": "dft", "energy_above_hull_meV_per_atom": 0, "magnetic_order": "antiferromagnetic"}, "notes_on_the_results": {"notes": ["In the calculated order, spins are opposed in all of the Co–Co pairs at 3.54 Å and in all at 3.55 Å. The real crystal's pattern can be another.", "These values may be far off, even in sign, since it is an insulator whose Co has 4 of one spin's d orbitals, and 2 of the other's, over 80% full.", "Spin–orbit coupling is added to the collinear state by second variation. In r²SCAN the spin moments within atomic spheres are Co ±1.41 μB. Without spin–orbit coupling, and on a rough k-mesh, the gap is about 0.2 eV.", "The easy axis comes out as c. Spins at right angles to it, along a, cost 0.243 meV per magnetic atom more, so K = 0.87 MJ/m³. In our tests on insulators semilocal functionals have missed by as much as this K, so which direction is easiest is in some doubt.", "In meV per magnetic atom, the energy along a less that along c is made of +0.243 from spin–orbit coupling in second variation and +0.000 from the dipolar fields of every atom's moment, an anion's too (without a sample's shape). Half the change in each element's spin–orbit energy is Ca −0.003, Co +0.235, N +0.008. That splits what two elements cause together equally between them, and would add up to the first part if second order were exact.", "The DFT code's own check of how the spins respond is poor here, so second variation may be far off a self-consistent result.", "The remaining notes are on the crystal's structure and ground state.", "Calculated moments can open a gap as narrow as this crystal's in one that is really a metal, as r²SCAN's do in TaSe₂, though a real gap may also be wider."]}, "run_times": {"this_property": ["r²SCAN single point with force-theorem magnetic anisotropy (12 atoms, 108 k-points, spin-polarised): 36 s on 4 vCPUs (AMD EPYC).", "r²SCAN single point with force-theorem magnetic anisotropy (12 atoms, 108 k-points, 864-point k-mesh for the non-self-consistent bands, spin-polarised): 40 s on 16 vCPUs (AMD EPYC).", "pymatgen, Ewald sums of magnetic dipoles: 1 s on 4 vCPUs (AMD EPYC).", "Together these used 13 vCPU-minutes."]}}